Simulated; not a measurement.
{"step": "N–H → bare N + H on a nearby anion", "site": "a dangling bond on N, backed by two Si", "place": "3.7 Å into the amorphous Si₄O₅N₂ from interface 2, Si(001) under Si₄O₅N₂", "stack": "Si₄O₅N₂ on Si(001)", "series": ["H that leaves one passivated site, to end on a nearby anion (at H146, a dangling bond on N, backed by two Si) in a stack of Si₄O₅N₂ on Si(001), by the charge", "the step X–H → bare X + H on a nearby anion (X is the site's own atom), at the dangling bonds in a stack of Si₄O₅N₂ on Si(001)"], "model": "The clean cell has 236 atoms and is 11.5 × 11.5 Å in the plane. It repeats 18 Å of Si and 11 Å of amorphous Si₄O₅N₂, with no vacuum. In the plane the Si has r²SCAN's lattice constant (a = 5.444 Å). The film is one small, fully bonded network of about 2.4 g/cm³, which stands in for the glass. The channel's atoms with one, two and three bonds to O or N number 4, 4 and 1 at interface 1, and 4, 5 and 3 at interface 2. The cell is one of 48 networks that were annealed by switching bonds under a model of springs, with six H atoms on chosen sorts of site. The learned potential PET-MAD relaxed the lowest, and r²SCAN chose among eight for a low energy, a clean gap, a small field in the channel and a usual density. The cell was aged until 47 anneals and pushes with PET-MAD proposed nothing that r²SCAN put 0.01 eV lower. r²SCAN then relaxed its atoms and its period. A real interface has many local structures, and this is only one.", "method": "Plane-wave PAW DFT in our DFT code, with waves that fade out about a cutoff of 510 eV and end at 561, the one k-point (¼, ¼, ¼) and 0.01 eV of Gaussian smearing. A model of springs sketched routes for this step, with its possible partners and the sides from which they meet. A learned potential followed those, and proposed 2 routes. The meta-GGA r²SCAN took a single point at each one's top, and relaxed the ends of each, with all atoms free in a fixed lattice. It ran a climbing-image nudged elastic band of five inner images on 2 of them, and the one with about the lowest top is given, with a preference for the named bonds and for low ends. The screened hybrid HSE06 then relaxed that route's ends and band again. The values in the double range-separated hybrid HISS are single points on HSE06's structures. The values in the GGA RPBE are single points on r²SCAN's structures. The periodic images of each stage's fitted dipole are removed by this study's own model of layered dielectrics. Every functional's start, top and end were solved with a search for lower electronic states. This is one step at one site of one model, and another mechanism can be lower. The energies have no vibrations, tunnelling or temperature.", "known_errors": "Against 10 measured activation energies of H₂'s reaction with dangling bonds and of the H's loss, with zero-point terms, HSE06 was 0.35 eV off on average (16% of their size). That missed our marks, but beat predicting no change between like cases. The others' mean misses were: HISS 0.36 eV (17%), r²SCAN 0.39 eV (18%). At the Si and Ge of a channel, its barriers counted from H₂ in the gas were on average 0.33 eV too low (21%), and its energies to free an H atom 0.48 eV too high (18%). Some of the measured barriers count from H₂ dissolved in the oxide, which could move that first error by 0.1 eV (6%) either way. Those are all in Si, SiGe, SiC or SiO₂, and no other material's, passivant's or step's energy was checked. In 162 cases drawn at random, a wider search from another seed found a top over 0.1 eV lower in r²SCAN for 11, by up to 1.05 eV (65% of its barrier). In 124 cases, VASP's r²SCAN barrier on the same structures differed by 0.01 eV on average (0.9%).", "conventions": "The reaction energy is the end's less the start's. Each is this route's own local minimum, with the reactants or the products side by side, and their lowest form can lie well under it. Atoms keep their numbers in the clean stack, but for added ones and the site's own H, which follow those, and z runs across the layers. Each near atom is given in one periodic image, so a bond may cross the cell's edge. An IAO charge is an atom's charge in our DFT code's intrinsic atomic orbitals.", "bonds_in_HSE06": {"broken": ["N145–H237"], "formed": ["O217–H237"]}, "barrier_eV": {"HSE06": 2.94, "HISS": 3.14, "r²SCAN": 2.95, "RPBE": 2.74}, "reverse_barrier_eV": {"HSE06": 0.36, "HISS": 0.43, "r²SCAN": 0.37, "RPBE": 0.27}, "reaction_energy_eV": {"HSE06": 2.58, "HISS": 2.71, "r²SCAN": 2.57, "RPBE": 2.47}, "agreement_of_the_functionals": {"spread_of_the_barrier": "0.40 eV, or 14% of HSE06's barrier", "all_give_the_reaction_energy_one_sign": true}, "paths": {"HSE06": {"distance_along_it_angstrom": [0.0, 1.1, 2.22, 3.0, 3.76, 4.43, 5.09], "uncorrected_energy_eV": [0.0, 0.31, 2.94, 2.82, 2.76, 2.68, 2.58], "lengths_angstrom": {"N145–H237": [1.01, 1.01, 1.63, 2.38, 2.92, 3.31, 3.5], "O217–H237": [3.14, 2.39, 1.08, 0.98, 0.97, 0.97, 0.98]}}, "r²SCAN": {"distance_along_it_angstrom": [0.0, 0.7, 1.46, 2.28, 3.15, 4.23, 5.1], "uncorrected_energy_eV": [0.0, 0.11, 0.73, 2.95, 2.81, 2.7, 2.57], "lengths_angstrom": {"N145–H237": [1.01, 1.01, 1.03, 1.66, 2.49, 3.21, 3.51], "O217–H237": [3.15, 2.75, 2.0, 1.08, 0.98, 0.97, 0.99]}}}, "hydrogen's_vibrations_in_r²SCAN": {"moving_atoms_with_all_others_held": ["H237"], "harmonic_modes_per_cm": {"start": [393, 1039, 3459], "top": ["259i", 1265, 2158], "end": [528, 1162, 3173]}, "zero_point_energy_to_add_eV": {"barrier": {"H": -0.091, "D": -0.064}, "reverse_barrier": {"H": -0.089, "D": -0.063}, "reaction_energy": {"H": -0.002, "D": -0.001}}}, "rates": {"about": "Estimates as (kT/h) exp(−barrier/kT), with any zero-point term above, and with no entropy or tunnelling. They are for atoms that already lie as at that end, so the supply of a reactant isn't in them. A barrier under 0.15 eV has none, nor has a path with no top between its ends, or an end that is held or that lies over a dip. The isotope ratio is from the harmonic partition functions of the modes above. An error of 0.1 eV is a factor of 18 at 125 °C, and of 6 at 400 °C.", "forward at 125 °C": {"log10_per_second": {"HSE06": -23.1, "HISS": -25.7, "r²SCAN": -23.3, "RPBE": -20.6}, "spread_in_decades": 5.1, "rate_over_that_with_D_for_every_moving_H": 2.6}, "forward at 400 °C": {"log10_per_second": {"HSE06": -8.2, "HISS": -9.7, "r²SCAN": -8.3, "RPBE": -6.7}, "spread_in_decades": 3.0, "rate_over_that_with_D_for_every_moving_H": 2.0}, "reverse at 125 °C": {"log10_per_second": {"HSE06": 9.5, "HISS": 8.6, "r²SCAN": 9.4, "RPBE": 10.6}, "spread_in_decades": 2.0, "rate_over_that_with_D_for_every_moving_H": 2.5}, "reverse at 400 °C": {"log10_per_second": {"HSE06": 11.1, "HISS": 10.6, "r²SCAN": 11.0, "RPBE": 11.8}, "spread_in_decades": 1.2, "rate_over_that_with_D_for_every_moving_H": 1.9}}, "electrons_in_HSE06": {"gap of Si, eV": 1.13, "start": {"iao_charges": {"H237": 0.34, "N145": -1.07, "O217": -0.91}, "localised orbitals over the valence edge of Si": [{"eV": -2.42, "spin": "both", "filling": 1.0, "largest_shares": {"N145": 0.18, "N124": 0.08, "N123": 0.08}}]}, "top": {"iao_charges": {"H237": 0.4, "N145": -1.18, "O217": -0.81}, "localised orbitals over the valence edge of Si": [{"eV": -2.44, "spin": "both", "filling": 1.0, "largest_shares": {"N145": 0.2, "N123": 0.1}}, {"eV": -1.79, "spin": "both", "filling": 1.0, "largest_shares": {"N145": 0.2, "N124": 0.05}}]}, "end": {"iao_charges": {"H237": 0.4, "N145": -1.18, "O217": -0.76}, "localised orbitals over the valence edge of Si": [{"eV": -1.49, "spin": "both", "filling": 1.0, "largest_shares": {"N145": 0.32}}]}}, "ends_in_HSE06": {"start": [{"atom": "H237", "bonds_angstrom": {"N145": 1.009}}, {"atom": "N145", "bonds_angstrom": {"H237": 1.009, "Si153": 1.709, "Si151": 1.711}, "bond_angles_degrees": [118.1, 118.3, 121.0]}, {"atom": "O217", "bonds_angstrom": {"Si170": 1.636, "Si153": 1.638}, "bond_angles_degrees": [130.5]}], "end": [{"atom": "H237", "bonds_angstrom": {"O217": 0.985}}, {"atom": "N145", "bonds_angstrom": {"Si153": 1.61, "Si151": 1.64}, "bond_angles_degrees": [115.2]}, {"atom": "O217", "bonds_angstrom": {"H237": 0.985, "Si170": 1.74, "Si153": 1.809}, "bond_angles_degrees": [110.4, 121.0, 126.4]}]}, "near_atoms_in_HSE06_angstrom": {"start": {"H237": [1.46, -1.2, -0.17], "O217": [-1.01, 0.44, 0.87], "N145": [1.49, -0.63, 0.66], "Si153": [0.12, -0.44, 1.66], "Si170": [-0.91, 1.92, 0.19], "O190": [0.01, 1.84, -1.14], "Si151": [2.76, 0.51, 0.81], "N130": [-0.52, -1.91, 2.29], "O221": [0.69, 0.44, 2.92], "N124": [2.2, 2.17, 0.41], "N141": [-0.25, 3.03, 1.32], "O196": [2.47, 1.1, -1.95], "O194": [-2.39, 2.5, -0.16], "O228": [-3.15, -1.12, 1.88], "O235": [4.02, -0.04, -0.06], "N123": [3.26, 0.58, 2.43], "Si181": [-2.21, -2.29, 2.5], "O227": [3.02, -1.43, -2.29], "Si162": [2.02, 1.21, 3.43], "O208": [-3.81, 1.48, 1.71], "Si159": [-4.28, -0.04, 1.45], "Si166": [-3.42, 2.91, 1.04], "N143": [-4.77, -0.12, -0.2]}, "top, those over 0.1 Å from the start": {"H237": [0.0, 0.0, 0.0], "O217": [-0.82, 0.36, 0.59], "N145": [1.41, -0.59, 0.57], "Si153": [0.28, -0.53, 1.76], "Si170": [-0.88, 2.02, 0.12], "O190": [0.04, 1.97, -1.2], "O221": [0.63, 0.43, 3.03]}, "end, those over 0.1 Å from the start": {"H237": [-1.9, 0.07, 1.2], "N145": [1.47, -0.6, 0.57], "Si153": [0.31, -0.52, 1.68], "O228": [-3.04, -1.01, 1.84]}}, "other_routes_in_r²SCAN": ["Its top lies 0.07 eV over the given one's."], "run_times": ["r²SCAN relaxation in our DFT code (236 atoms): 60 s on 16 vCPUs (AMD EPYC).", "r²SCAN single point with a search for lower states in our DFT code, 4 runs (236 atoms): 87 to 545 s each on 16 vCPUs (AMD EPYC, Intel Xeon).", "sketches of the reaction's routes from a model of springs: 2 s on 2 vCPUs (AMD EPYC).", "searches for saddles and their ends with a learned potential, and not DFT (236 atoms): 17 s on one shared H100.", "r²SCAN single point in our DFT code, 2 runs (236 atoms): 33 to 44 s each on 16 vCPUs (AMD EPYC, Intel Xeon).", "r²SCAN relaxation of a reaction's end in our DFT code, 4 runs (236 atoms): 80 to 132 s each on 16 vCPUs (AMD EPYC, Intel Xeon).", "r²SCAN elastic band in our DFT code, 2 runs (236 atoms): 518 to 556 s each on 16 vCPUs (AMD EPYC).", "HSE06 relaxation in our DFT code (236 atoms): 245 s on 16 vCPUs (AMD EPYC).", "HSE06 single point with a search for lower states in our DFT code (236 atoms): 29 s on one H200.", "HSE06 relaxation of a reaction's end in our DFT code, 2 runs (236 atoms): 273 to 546 s each on 16 vCPUs (AMD EPYC, AMD EPYC 9755).", "HSE06 elastic band in our DFT code (236 atoms): 1,405 s on 32 vCPUs (AMD EPYC).", "HSE06 single point with a search for lower states in our DFT code, 3 runs (236 atoms): 533 to 1,047 s each on 32 vCPUs (AMD EPYC 9755, Intel Xeon).", "HISS single point with a search for lower states in our DFT code, 3 runs (236 atoms): 627 to 1,370 s each on 32 vCPUs (AMD EPYC, Intel Xeon).", "HISS single point with a search for lower states in our DFT code (236 atoms): 48 s on one H200.", "RPBE single point with a search for lower states in our DFT code, 4 runs (236 atoms): 64 to 370 s each on 16 vCPUs (AMD EPYC, Intel Xeon).", "r²SCAN displacements of hydrogen in our DFT code, 3 runs (236 atoms): 228 to 669 s each on 16 vCPUs (Intel Xeon)."]}